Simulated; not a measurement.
{"formula": "Mg3PdCu2", "space_group": "P4/mmm", "property": "Bader charges", "method": {"name": "r²SCAN, with Bader's analysis of the density", "program": "our DFT code", "known_error": "In our tests on over 100 crystals, our DFT code's and VASP's mean charges of an element differed by 0.01 e in the median, and by about 0.3 e at most, in perchlorates, where our DFT code's match a calculation with all the electrons."}, "notes": ["A Bader charge is not an oxidation state: in a salt it's usually smaller, and in an alloy it also counts how the atoms share the space.", "Our own script averages the atoms' charges, and gives any maximum of the density on a bond between two like atoms of a non-metal or metalloid to those atoms.", "Electrons between the atoms, as in an electride, count as an atom's unless the density has a maximum there."], "structure": {"cell": {"a": 3.126, "c": 9.454}, "sites": [["Mg", "1a", 0, 0, 0], ["Mg", "2g", 0, 0, 0.3321], ["Pd", "1d", 0.5, 0.5, 0.5], ["Cu", "2h", 0.5, 0.5, 0.1654]], "relaxed_in": "r²SCAN", "starting_structure": "a calculated one from the Alexandria database"}, "values": {"mean_charges_e": {"Mg": 1.56, "Pd": -1.73, "Cu": -1.48}, "mean_basin_volumes_Å3": {"Mg": 5.7, "Pd": 26.6, "Cu": 24.3}}, "ground_state": {"method": "r²SCAN", "program": "our DFT code", "energy_above_hull_meV_per_atom": 48, "magnetic_order": "none"}, "run_times": {"this_property": ["Our DFT code, r²SCAN single point with Bader charges (6 atoms, 968 k-points): 13 s on 4 vCPUs (AMD EPYC)."]}}